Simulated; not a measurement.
{"formula": "Cu2Cr3TaS8", "space_group": "R-3m", "property": "surface energy and work function", "of": {"face": "(0 1 -1 2)", "terminations": ["half a plane of Cu, with Cr2S4 at 1.22 Å beneath it as cut", "half a plane of Cu, with CrTaS4 at 1.26 Å beneath it as cut"]}, "method": {"name": "r²SCAN on a slab", "program": "dft", "known_error": "In our r²SCAN tests on four faces of Fe and Ni, work functions were 0.25 to 1.0 eV too low, and Fe's mean surface energy matched measurement; other magnets' are untested."}, "notes": ["The slab was started in the crystal's magnetic order, and no other was tried at the face.", "The surface stress is rough: in our test on one face of a metal, it went from 0.8 to 1.9 N/m with the mesh and the thickness.", "The moments are sizes, for each element's outermost atoms, however deep those lie. Each is within a sphere whose radius is about 0.4 of its atom's shortest bond, so a change in that bond at the face changes the value by that alone.", "The cut leaves half of one plane on each side, and a face that ends in a whole plane can have very different values.", "The cut breaks 6.1 Cr–S (2.40 to 2.43 Å), 4.0 Cu–S (2.24 to 2.27 Å) and 2.0 Ta–S (2.45 Å) bonds per nm², for the two new faces together.", "The slab's two sides differ, so its energy and stress are their means, and any pair of numbers is in the order of the terminations.", "The slab is bare and stoichiometric. A learned potential (PET-OMat) chose its cut and starting positions, from which r²SCAN relaxed it, with its middle held. A reconstruction may have been missed, and no other thickness was tried.", "The values leave out spin–orbit coupling.", "The remaining notes are on the crystal's structure and ground state.", "r²SCAN can choose the wrong magnetic order, or give one to a crystal that really has none."], "caution": "Some of these results are doubtful; see the notes after them.", "structure": {"cell": {"a": 7.084, "c": 16.985}, "sites": [["Cu", "6c", 0, 0, 0.3729], ["Cr", "9d", 0.5, 0, 0.5], ["Ta", "3a", 0, 0, 0], ["S", "6c", 0, 0, 0.2408], ["S", "18h", 0.1599, 0.8401, 0.0862]], "relaxed_in": "r²SCAN", "starting_structure": "a calculated one from the Materials Project", "slab": {"atoms": 84, "thickness_A": 14.9, "surface_cell": {"a": 7.08, "b": 13.97, "gamma": 90.0}}}, "values": {"mean_surface_energy_J_per_m2": 0.74, "work_function_eV": [5.43, 4.68], "mean_tensile_surface_stress_averaged_over_directions_N_per_m": 0.2, "outer_atoms_move_out_from_slab_middle_A": [{"Cu": -1.43}, {"Cu": -1.72}], "moment_within_spheres_of_topmost_atoms_μB": [{"Cr": 2.64}, {"Cr": 2.71}], "their_moment_within_spheres_in_the_crystal_μB": [{"Cr": 2.74}, {"Cr": 2.74}]}, "ground_state": {"method": "r²SCAN", "program": "dft", "energy_above_hull_meV_per_atom": 0, "magnetic_order": "antiferromagnetic"}, "notes_on_the_results": {"notes": ["Relaxing forms new Cu–S bonds of 2.39 Å in place of severed ones.", "It moves Cu atoms by up to 1.8 Å, so the values are of a face that has rearranged, and may no longer end as it was cut.", "Another cut of this face gives 0.73 J/m², as the mean of its two sides.", "The remaining notes are on the crystal's structure and ground state.", "Calculated moments can open a gap as narrow as this crystal's in one that is really a metal, as r²SCAN's do in TaSe₂, though a real gap may also be wider."]}, "run_times": {"this_property": ["The learned potential PET-OMat, first guess at the structure, which DFT may not use (28 atoms): 7 s on 4 vCPUs (AMD EPYC).", "The learned potential PET-OMat, screening and relaxations of candidate slabs, 4 runs: from 83 s (at most 96 atoms, 1 face) to 5.2 min (at most 96 atoms, 7 faces) on 16 vCPUs, summing to 11 min.", "r²SCAN relaxation in a fixed cell, 5 runs (18 k-points, spin-polarised, cell with vacuum): from 1.8 min (56 atoms, 6 steps) to 13 min (84 atoms, 7 steps) on 16 vCPUs, summing to 31 min.", "r²SCAN single point, 8 runs (spin-polarised): from 2.9 min (28 atoms, 448 k-points) to 7.5 min (56 atoms, 40 k-points, cell with vacuum) on 16 vCPUs, summing to 37 min.", "r²SCAN single point with band energies (84 atoms, 32 k-points, bands at 14 k-points, spin-polarised, cell with vacuum): 3.0 min on 16 vCPUs (AMD EPYC).", "Together these used 22 vCPU-hours.", "These runs were for 5 cuts of its faces together."]}}